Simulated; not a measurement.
{"formula": "Er2Mg", "space_group": "I4/mmm", "property": "Bader charges", "method": {"name": "r²SCAN, with Bader's analysis of the density", "program": "our DFT code", "known_error": "In our tests on ten compounds of lanthanides with 4f in the core, our DFT code's charge on the lanthanide was 0.03 to 0.08 e higher than VASP's, and no other element's differed by more."}, "notes": ["A Bader charge is not an oxidation state: in a salt it's usually smaller, and in an alloy it also counts how the atoms share the space.", "Our own script averages the atoms' charges, and gives any maximum of the density on a bond between two like atoms of a non-metal or metalloid to those atoms.", "Electrons between the atoms, as in an electride, count as an atom's unless the density has a maximum there.", "The remaining notes are on the crystal's structure and ground state.", "Er is calculated as trivalent, with its 4f electrons held in the core, so their moment and levels are left out. Its PAW file is pslibrary's, regenerated with an added f projector that was set by agreement with VASP.", "r²SCAN can give a metal moments that are too large, or that the real one lacks, and can choose the wrong order."], "values": {"mean_charges_e": {"Er": 0.34, "Mg": -0.54}, "mean_basin_volumes_Å3": {"Er": 28.3, "Mg": 27.4}, "electrons_outside_the_atoms_per_formula_unit": null}, "structure": {"cell": {"a": 3.582, "c": 13.266}, "sites": [["Er", "4e", 0, 0, 0.3389], ["Mg", "2a", 0, 0, 0]], "relaxed_in": "r²SCAN", "starting_structure": "a calculated one from the Materials Project"}, "ground_state": {"method": "r²SCAN", "program": "our DFT code", "energy_above_hull_meV_per_atom": 12, "magnetic_order_without_4f_moments": "ferromagnetic"}, "notes_on_the_results": {"notes": ["The density has maxima away from the nuclei, whose electrons belong to no atom.", "Some maxima of the density away from the nuclei are so faint that a small change of the density could remove them, so we give no value for the electrons outside the atoms. Summed over a formula unit's atoms, the charges equal the number of those electrons, so the mean charges share that doubt.", "The remaining notes are on the crystal's structure and ground state.", "The crystal lies 12 meV per atom above another structure of this formula, one from the Materials Project in space group Cmcm.", "Its lanthanide's own metal may have a lower magnetic order or stacking than we have counted, which could raise the energy above the hull slightly."]}, "run_times": {"this_property": ["Our DFT code, r²SCAN single point with Bader charges (3 atoms, 2,700 k-points, spin-polarised): 55 s on 4 vCPUs (AMD EPYC)."]}}